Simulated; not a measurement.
{"formula": "CaSn2Ge", "space_group": "P4/mmm", "property": "relaxed structure and formation energy", "method": {"name": "r²SCAN", "program": "dft", "known_error": "On alloys and other crystals with few anions or none in our tests, it missed measured formation enthalpies by 0.05 eV per atom and volumes by 1.5% on average. Its competing phases and elements may have used any of our builds. Put on one zero, their energies agreed within 0.13 meV per atom in nine of ten, but about one magnetic run in fifty ended in another state."}, "notes": ["A learned potential took the relaxation's first steps, and DFT finished it. No distortion of lower symmetry was looked for, except any that an order of spins or orbitals brings, so the crystal may be unstable against one.", "The values with spin–orbit coupling rest on a further run, with no atom moved. All the others leave it out.", "The hull is built from a list of measured and predicted phases of these elements, in the same method. Most of those were relaxed by a learned potential and then loosely by DFT, which in a few left the potential's cell as it was.", "The states at the Fermi level are averaged over about 0.1 eV.", "The formation energy is relative to fcc Ca, grey Sn and diamond Ge.", "Our list of phases has no other structure of this formula, so none was compared.", "r²SCAN puts grey tin, the reference for Sn, about 0.1 eV per atom too far below white tin, the metal (against the real difference in Mehl et al., arXiv:2010.07168). So a metal's formation energy can be about 0.1 eV too high for each Sn atom, as our fit to measured intermetallics also finds, with a wide scatter. That changes its energy above the hull only where elemental Sn is a competing phase."], "values": {"formation_energy_eV_per_atom": -0.271, "energy_above_hull_meV_per_atom": 144, "cohesive_energy_eV_per_atom": 3.39, "band_gap_eV": 0.0, "states_at_fermi_level_per_eV_per_atom": 0.29, "unenhanced_sommerfeld_coefficient_mJ_per_K2_per_mol_of_atoms": 0.69, "density_g_per_cm3": 5.95, "volume_Å3_per_atom": 24.43, "magnetic_order": "none", "formation_energy_with_spin_orbit_eV_per_atom": -0.27, "band_gap_with_spin_orbit_eV": 0.0, "states_at_fermi_level_with_spin_orbit_per_eV_per_atom": 0.29, "dimensions_of_bonding": 3, "is_polar": false, "nearest_neighbours_Å": {"Ca–Ge": 3.23, "Sn–Sn": 3.23}, "neighbours": {"Ca": "4 Ge at 3.23 Å and 8 Sn at 3.27 Å [cuboctahedron]", "Sn": "4 Sn at 3.23 Å, 4 Ca at 3.27 Å and 4 Ge at 3.27 Å", "Ge": "4 Ca at 3.23 Å and 8 Sn at 3.27 Å [cuboctahedron]"}, "lowest_mixture_of_other_formulas": [{"formula": "CaGe2", "space_group": "R-3m", "share_of_atoms": 0.375, "formation_energy_eV_per_atom": -0.56, "structure_is_from": "the Materials Project"}, {"formula": "CaSn2", "space_group": "R-3m", "share_of_atoms": 0.375, "formation_energy_eV_per_atom": -0.548, "structure_is_by_analogy": true}, {"formula": "Sn", "share_of_atoms": 0.25}], "energy_above_that_mixture_meV_per_atom": 144}, "structure": {"cell": {"a": 4.565, "c": 4.69}, "sites": [["Ca", "1a", 0, 0, 0], ["Sn", "2e", 0, 0.5, 0.5], ["Ge", "1c", 0.5, 0.5, 0]], "relaxed_in": "r²SCAN", "before_relaxation": {"source": "a calculated one from the Alexandria database", "space_group": "P4/mmm", "cell": {"a": 4.611, "c": 4.681}, "sites": [["Ca", "1a", 0, 0, 0], ["Sn", "2e", 0, 0.5, 0.5], ["Ge", "1c", 0.5, 0.5, 0]]}}, "notes_on_the_results": {"notes": ["No lower state came from starting with parallel or opposed spins."]}, "run_times": {"relaxation_and_ground_state": ["The learned potential PET-MAD, first guess at the structure, which DFT may not use (4 atoms): 12 s on 4 vCPUs (AMD EPYC).", "r²SCAN single point, 12 runs: from 6 s (4 atoms, 320 k-points, light settings) to 14 s (8 atoms, 160 k-points, spin-polarised, light settings) on 4 vCPUs, summing to 1.7 min.", "r²SCAN relaxation (4 atoms, 360 k-points, 5 steps): 11 s on 4 vCPUs (AMD EPYC).", "r²SCAN relaxation (4 atoms, 2,178 k-points, 5 steps): 12 s on 16 vCPUs (AMD EPYC).", "r²SCAN single point with band energies (4 atoms, 432 k-points, bands at 201 k-points): 12 s on 4 vCPUs (AMD EPYC).", "r²SCAN single point with density of states (4 atoms, 1,458 k-points): 15 s on 4 vCPUs (AMD EPYC).", "r²SCAN+SOC single point with density of states (4 atoms, 1,458 k-points): 12 s on 16 vCPUs (AMD EPYC).", "Together these used 17 vCPU-minutes."]}}